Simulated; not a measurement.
{"formula": "TaZn2", "space_group": "P6_3/mmc", "property": "barrier to an atom's migration", "of": {"atom": "Zn", "mechanism": "vacancy", "path": "the easiest"}, "method": {"name": "r²SCAN in a supercell, on paths from nudged elastic bands in the learned potential PET-MAD", "program": "The DFT code, with UPET 0.3.1 and ASE 3.30 for the paths", "known_error": "For vacancies in eight pure metals in our tests, plain r²SCAN missed measured barriers by 0.12 eV on average."}, "notes": ["The barrier is the least energy, above the lowest form of one isolated vacancy, at which the hops that were found join into an endless path. The energy to make the vacancy, its binding to other defects, and zero-point motion are left out.", "The supercell has 96 atoms and repeats every 10.0 Å, with the crystal's lattice held. The vacancy is neutral, since the crystal is a metal.", "The potential's own figures and the size corrections come from structures that the learned potential PET-MAD relaxed and DFT didn't. The potential was trained on r²SCAN.", "Each energy has its own size correction, for the strain between the defect and its periodic copies, which the potential finds in a cell of 288 atoms.", "An element's sites are numbered in the order in which the structure lists them.", "The search follows a limited number of forms and hops, and can miss a lower path.", "Fixed settings of the search for hops, unless a run says otherwise: BFGS relaxes the defect's forms to 0.015 eV/Å or for 150 steps, whichever comes first. Each hop is first relaxed halfway along, in up to 5 of the roomiest ways past the atoms in between. Only hops that may bear on a barrier, and a few more, get a band, by one of those ways. Another way gets one only if its middle lies below that band's top, so a lower way can be missed. A band starts with 5 to 9 images between its ends, and has springs of 1 eV/Å² and the improved tangent. FIRE moves it to 0.3 eV/Å or for 25 steps, and then, with its top image climbing and looser limits for the others, to 0.04 eV/Å or for 80 steps. A band that passes a resting place is split there. A top image that hasn't settled is then moved on its own, by BFGS. A hop is given up if its ends relax to other places, if over 0.12 eV/Å is left on its top image, or if an atom jumps over 2.2 Å between images. In a larger cell BFGS relaxes each form and saddle to 0.01 eV/Å or for 110 steps, with a saddle kept from moving along its unstable mode, or along its band if none is found. It counts as lost there if its fastest atom's distance to one of its 4 nearest neighbours changes by over 0.3 Å. Any band still running 120 minutes into the search is stopped, and so is any relaxation at 180 minutes.", "Fixed settings of the denser bands in PET-MAD: up to 12 hops that still have no saddle, and may decide the easiest path or the barrier that was asked for, get such bands from two starts, and keep the lower. Those have 7 to 35 images between their ends, whatever number the run has set, and springs of 5 eV/Å². FIRE moves them whole for up to 250 steps, and only then do their top images climb, by BFGS. They are given up 220 minutes into the search, and in this potential the search's other two limits on time are 180 minutes longer than usual.", "Fixed settings of DFT's correction of a hop: it takes up to 10 quasi-Newton steps, which start from the potential's force constants and move no atom over 0.2 Å. They end once the next is predicted to change the energy by under 0.02 eV, or 0.06 after the last that is allowed, and that change is added. A saddle whose first forces reach 0.15 eV/Å (rms) is also tested by a step off it, if any step is left.", "The values leave out spin–orbit coupling."], "structure": {"cell": {"a": 5.01, "c": 8.03}, "sites": [["Ta", "4f", "1/3", "2/3", 0.0679], ["Zn", "2a", 0, 0, 0], ["Zn", "6h", 0.8276, 0.6552, 0.25]], "relaxed_in": "r²SCAN", "starting_structure": "a calculated one from the Materials Project"}, "values": {"barrier_eV": 0.75, "path_crosses_the_crystal": "in all three directions", "hops_calculated_in_DFT": [{"between": "Zn2 and Zn1", "length_Å": 2.5, "saddle_above_the_lowest_form_eV": 0.75}], "neighbours_of_the_moving_atom": {"at_the_limiting_saddle": "2 Zn at 2.41 Å and 3 Ta at 2.58 to 2.69 Å", "nearest_other_atom_there": "Zn at 2.95 Å", "nearest_Zn_there_had_they_not_moved": "2.40 Å", "nearest_Zn_when_it_is_on_its_lattice_site": "6 at 2.50 Å"}, "size_correction_in_the_barrier_eV": 0.0, "by_the_learned_potential_alone": {"barrier_eV": 0.77, "energies_along_the_limiting_hop_without_size_correction_eV": [0.0, 0.25, 0.57, 0.77, 0.64, 0.38, 0.23], "limiting_hop_bows_by_Å": 0.2}}, "ground_state": {"method": "r²SCAN", "program": "dft", "energy_above_hull_meV_per_atom": 0, "magnetic_order": "none"}, "notes_on_the_results": {"notes": ["As the potential relaxes it, without DFT, the vacancy is lowest at Zn2. It is 0.24 eV higher at Zn1.", "For the vacancy, DFT's energy is that of a structure which the potential relaxed and DFT didn't, since DFT's forces on it were already small. The path that was followed crosses the crystal along c. With other hops, which only the potential followed here and puts no higher than the limiting one, a path crosses the crystal in all three directions. Only hops between Zn's own sites were tried, though in an alloy a path through another element's may be lower.", "On the potential's vacancy and saddle, r²SCAN found forces of 0.05 eV/Å (rms). Relaxing the saddle in r²SCAN moved atoms by up to 0.04 Å. That took 1 step for the saddle.", "Of 3 candidate hops, the potential has a finished band for each. With no correction for the cell's size, it has the limiting hop's top at 0.77 eV. The lowest hops that this calculation left to the potential are one from Zn2 to Zn2, of 2.42 Å along a, with its top at 0.59 eV; one from Zn2 to Zn2, of 2.59 Å along a, at 1.18 eV.", "Joining hops into one network in all three directions takes 0.75 eV, by a calculation that rests partly on structures which only the potential relaxed.", "In the supercell the potential has 0.77 eV for the saddle that limits its own easiest path, and on the same structures, with no atom moved, a second potential, PET-OMat, has 0.78 eV."]}, "run_times": {"this_property": ["The learned potential PET-MAD, relaxations and nudged elastic bands for a vacancy's hops, then single points of the smaller cell in PET-OMat (95 atoms, at least 3 paths, minima and saddles relaxed again with 287 atoms): 3.2 min on 16 vCPUs (AMD EPYC).", "The learned potential PET-MAD, finite-difference Hessian to precondition DFT's steps, 2 runs (95 atoms): 2.0 to 2.2 min each on 4 vCPUs (AMD EPYC).", "r²SCAN single point, 3 runs (95 atoms, 48 k-points): 2.1 to 2.8 min each on 16 vCPUs (AMD EPYC), summing to 7.6 min.", "Together these used 3.2 vCPU-hours."]}}